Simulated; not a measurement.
{"formula": "Ni3InSn5", "space_group": "P6/mmm", "property": "optical response and colour of a metal", "method": {"name": "r²SCAN", "program": "dft", "known_error": "In our tests on 21 metals, its reflectance near 633 nm missed the measured one by 4 percentage points in the median, but by 19 to 28 in copper, TiN and AuAl₂, and in an earlier test by 38 in VN."}, "notes": ["The spectrum is that of independent particles, without local fields or spin–orbit coupling. The free electrons' damping isn't calculated, but taken as 0.1 eV. The transitions between bands are smeared by 0.1 eV, and their lifetimes, which would smooth peaks and dips, are left out.", "A reflectance is a flat surface's at normal incidence, and the colour is that of its mirror reflection in daylight. They and ε are means over polarisations. The film is free-standing and has that mean ε, and the sunlight is AM1.5G. The sphere is far smaller than the wavelength, and a value for a range is a mean over photon energy. The dip is the lowest clear local minimum from 390 to 750 nm, and its place is only rough.", "The lowest plasmon is taken as the first energy at which ε₁ rises through zero with an ε₂ under 2, or under 5 if that zero is sharp. The strongest peak of energy loss can lie far higher. Over 8 eV ε₁ often grazes zero, so the plasmon can be many eV wide, and another zero could have counted. Its energy hasn't been tested against measurement.", "The remaining notes are on the crystal's structure and ground state.", "r²SCAN puts grey tin, the reference for Sn, about 0.1 eV per atom too far below white tin, the metal (against the real difference in Mehl et al., arXiv:2010.07168). So a metal's formation energy can be about 0.1 eV too high for each Sn atom, as our fit to measured intermetallics also finds, with a wide scatter. That changes its energy above the hull only where elemental Sn is a competing phase."], "values": {"unscreened_plasma_energy_of_free_electrons_eV": 5.44, "least_unscreened_plasma_energy_over_polarisations_eV": 4.95, "polarisation_of_plasmon_and_onset": "along c", "lowest_plasmon_eV": 14.12, "interband_onset_eV": null, "reflectance_percent": {"450 nm": 57, "550 nm": 68, "633 nm": 72, "650 nm": 72}, "permittivity_at_633_nm": {"ε1": -17, "ε2": 23}, "dip_in_reflectance": {"wavelength_nm": 440, "reflectance_percent": 57}, "interband_ε2": {"0.5 eV": 100, "0.75 eV": 64, "1 eV": 49, "1.25 eV": 43, "1.5 eV": 35, "2 eV": 21, "3 eV": 17, "5 eV": 5.9}, "plasmonic_quality_−ε1/ε2_at_633_nm": 0.74, "colour_CIELAB": {"L*": 86, "a*": 0, "b*": 8, "C*": 8}, "sunlight_absorbed_by_an_opaque_piece_percent": 29, "daylight_through_a_10_nm_film_percent": 21, "width_of_hyperbolic_range_eV": 0.0, "absorption_of_a_small_sphere_in_water_um2_per_um3": {"400 to 700 nm": 14, "700 to 1350 nm": 3.1}, "mean_interband_ε2_from_800_to_2500_nm": 55}, "structure": {"cell": {"a": 5.186, "c": 7.989}, "sites": [["Ni", "3f", 0.5, 0, 0], ["In", "1b", 0, 0, 0.5], ["Sn", "1a", 0, 0, 0], ["Sn", "4h", "1/3", "2/3", 0.2797]], "relaxed_in": "r²SCAN", "starting_structure": "a calculated one from the Open Quantum Materials Database"}, "ground_state": {"method": "r²SCAN", "program": "dft", "energy_above_hull_meV_per_atom": 124, "magnetic_order": "none"}, "notes_on_the_results": {"notes": ["The free electrons' plasma energy is 5.44 eV (5.0 across c and 6.3 along c). The plasmon is given for light polarised along c, where the crystal conducts best. With the transitions between bands, the lowest plasmon lies at 14.12 eV, where that polarisation's ε₁ rises through zero and ε₂, with the free electrons' part, is 0.54.", "For light polarised along c, the ε₂ of the transitions between bands is already over 1 at 0.3 eV, the lowest energy that is looked at, so no onset is given. A clear window, in which it stays under 1 just above the plasmon, is looked for only where the plasmon lies under 5 eV.", "The absorption of a small sphere of it in water has no strong, clear peak between 0.5 and 5 eV, but rises to 80 μm² per μm³ by 5 eV. The sphere's plasmon needs ε₁ near −3.5 and a small ε₂."]}, "run_times": {"this_property": ["r²SCAN single point with independent-particle optics (9 atoms, 486 k-points, 140 bands, k·p interpolation between the k-points): 2.3 min on 4 vCPUs (Intel Xeon)."]}}